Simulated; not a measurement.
{"material": "amorphous La₀.₇Si₀.₃O₁.₆₅ on Si", "family": "amorphous insulators on silicon, germanium and other cubic channels", "design": {"channel": "Si", "host": "La", "guest": "Si", "share": 0.3, "nitrogen": 0}, "what": "one periodic stack of amorphous La₀.₇Si₀.₃O₁.₆₅ and Si(001), with two interfaces", "formula": "La28O82Si100", "method": "A stack is periodic, with two abrupt interfaces on Si(001), and has no native oxide, interlayer, hydrogen or fixed charge. The insulator has just enough extra anions to take the electrons of the faces' cut bonds. The insulator was melted and quenched between the faces by the learned potential PET-MAD, with every mass set to 25 u, under restraints that keep the channel whole, its back bonds free of anions, the anions apart and the film unpolarised. Then r²SCAN relaxed it for up to about eight steps at one k-point, with the channel's inner planes held, and lined up the two sides by the potentials at their atoms. The insulator's edges are medians over 6 cells of the glass alone, which PET-MAD quenched and r²SCAN relaxed. They are from PBE0 with 1/ε∞ of exact exchange, in one snapshot of PET-MAD's zero-point and 300 K vibrations. The channel's edges are HSE06's at r²SCAN's lattice, with the valence edge raised as spin–orbit coupling raises r²SCAN's. The code is our DFT code, but for the channel's lattice and spin–orbit shift and the glass's ε∞, which are VASP's.", "check_against_measurements": {"summary": "This method failed its check, against internal photoemission from one group on 12 channels and photoemission from seven groups on silicon. Between channels, a change in the insulator's conduction edge over the channel's valence edge was 0.68 eV off (root mean square), where 0.5 was allowed and predicting no change gives 0.70. A change of insulator was 0.69 eV off for electrons, against 0.64, and 0.87 for holes, against 0.92. Without silica, both were about twice as far off as predicting no change. Against internal photoemission, the conduction edges of insulators other than silica lay 0.5 eV too low on silicon, on average, and 0.5 eV too high on germanium. Barriers for holes were 0.7 eV too high on average, and Al₂O₃'s and HfO₂'s on silicon 0.9 to 2.3 eV too high. Nine of the alloy channels weren't compared, SiGe among them. The channel's gap, which the barrier for electrons subtracts, is unchecked, as are the density, the permittivity and the bonds.", "properties": {}}, "caveats": ["The potential feels no long-range field, and it sets where the ions near the interface end up, and so the interface's dipole. Melting eight pairs again in r²SCAN moved their mean barriers by up to 0.7 eV, and the standard errors leave that out.", "A stack has a gap if r²SCAN gives it over 0.3 eV at its one k-point. The others are averaged in, and the mean is unsound if they are the majority.", "By our own rule, a cell is partly crystallised if its cations' strongest Bragg peak is over half a perfect crystal's. Glassy ones have 0.15 to 0.4 of it, and some lie between.", "The hybrid's gaps of these glasses can miss those of real films by about 2 eV either way. Silica's is 9.9 eV against a measured 8.9 (Afanas'ev and Stesmans, 2000)."], "against_photoemission": "This very pair wasn't compared. In the check's AlLaO₃ on Si, the insulator's conduction edge over the channel's valence edge is within 0.1 eV of one group's measured value, and the barrier for holes is 0.36 eV above what follows from that group's gap of the insulator. In the check's LaLuO₃ on Si, the insulator's conduction edge over the channel's valence edge is 0.12 eV below one group's measured value, and the barrier for holes is 0.21 eV above what follows from that group's gap of the insulator. In the check's LaScO₃ on Si, the insulator's conduction edge over the channel's valence edge is 0.18 eV below one group's measured value, and the barrier for holes is within 0.1 eV of what follows from that group's gap of the insulator. This design may miss by another amount.", "this_stack": {"electron_barrier_ev": 1.671, "hole_barrier_ev": 3.252, "r2scan_gap_at_one_k_point_ev": 0.986}, "mean_of_all_stacks": {"electron_barrier_ev": 2.28, "hole_barrier_ev": 2.641, "percent_with_a_gap": 90.0}, "partly_crystallised": false, "strongest_bragg_peak_of_the_cations": 0.218, "mean_atom_of_the_channel_faces": {"bonds_to_insulator_anions": 2.0, "bonds_to_insulator_cations": 0.0, "bonds_along_the_face": 0.0, "share_with_under_four_bonds": 0.0}, "largest_force_left_ev_angstrom": 0.473, "quench_ps": 14.1, "structure_from_learned_potential": {"lattice_angstrom": [[10.88, 0.0, 0.0], [0.0, 10.88, 0.0], [0.0, 0.0, 31.447]], "sites_fractional": [["Si", 0.0252, 0.0271, 0.4355], ["Si", 0.2384, 0.2354, 0.4279], ["Si", 0.9791, 0.4729, 0.4323], ["Si", 0.2588, 0.775, 0.4322], ["Si", 0.4775, 0.9792, 0.4373], ["Si", 0.7704, 0.2695, 0.4338], ["Si", 0.5329, 0.516, 0.4384], ["Si", 0.7323, 0.7269, 0.435], ["Si", 0.1224, 0.3732, 0.387], ["Si", 0.3796, 0.1195, 0.3894], ["Si", 0.1215, 0.8812, 0.3894], ["Si", 0.3752, 0.6207, 0.3946], ["Si", 0.6307, 0.3784, 0.3903], ["Si", 0.8753, 0.124, 0.3916], ["Si", 0.6237, 0.8729, 0.3936], ["Si", 0.8714, 0.6195, 0.3906], ["Si", 0.9972, 0.2464, 0.3455], ["Si", 0.2506, 0.0001, 0.3454], ["Si", 0.9973, 0.7486, 0.3477], ["Si", 0.2515, 0.5013, 0.3471], ["Si", 0.5022, 0.2515, 0.3474], ["Si", 0.7485, 0.998, 0.3485], ["Si", 0.4987, 0.7489, 0.3485], ["Si", 0.7498, 0.501, 0.3451], ["Si", 0.125, 0.125, 0.3027], ["Si", 0.375, 0.375, 0.3027], ["Si", 0.125, 0.625, 0.3027], ["Si", 0.375, 0.875, 0.3027], ["Si", 0.625, 0.125, 0.3027], ["Si", 0.875, 0.375, 0.3027], ["Si", 0.625, 0.625, 0.3027], ["Si", 0.875, 0.875, 0.3027], ["Si", 0.0, 0.0, 0.2595], ["Si", 0.25, 0.25, 0.2595], ["Si", 0.0, 0.5, 0.2595], ["Si", 0.25, 0.75, 0.2595], ["Si", 0.5, 0.0, 0.2595], ["Si", 0.75, 0.25, 0.2595], ["Si", 0.5, 0.5, 0.2595], ["Si", 0.75, 0.75, 0.2595], ["Si", 0.125, 0.375, 0.2162], ["Si", 0.375, 0.125, 0.2162], ["Si", 0.125, 0.875, 0.2162], ["Si", 0.375, 0.625, 0.2162], ["Si", 0.625, 0.375, 0.2162], ["Si", 0.875, 0.125, 0.2162], ["Si", 0.625, 0.875, 0.2162], ["Si", 0.875, 0.625, 0.2162], ["Si", 0.0, 0.25, 0.173], ["Si", 0.25, 0.0, 0.173], ["Si", 0.0, 0.75, 0.173], ["Si", 0.25, 0.5, 0.173], ["Si", 0.5, 0.25, 0.173], ["Si", 0.75, 0.0, 0.173], ["Si", 0.5, 0.75, 0.173], ["Si", 0.75, 0.5, 0.173], ["Si", 0.125, 0.125, 0.1297], ["Si", 0.375, 0.375, 0.1297], ["Si", 0.125, 0.625, 0.1297], ["Si", 0.375, 0.875, 0.1297], ["Si", 0.625, 0.125, 0.1297], ["Si", 0.875, 0.375, 0.1297], ["Si", 0.625, 0.625, 0.1297], ["Si", 0.875, 0.875, 0.1297], ["Si", 0.999, 0.9992, 0.0855], ["Si", 0.2495, 0.2513, 0.0855], ["Si", 0.0027, 0.4972, 0.0865], ["Si", 0.2491, 0.7483, 0.0862], ["Si", 0.5002, 0.0019, 0.088], ["Si", 0.7487, 0.2513, 0.0877], ["Si", 0.5022, 0.4966, 0.0851], ["Si", 0.7542, 0.7464, 0.086], ["Si", 0.1247, 0.3735, 0.041], ["Si", 0.3791, 0.1276, 0.0437], ["Si", 0.1208, 0.8702, 0.0418], ["Si", 0.3731, 0.6195, 0.0428], ["Si", 0.6313, 0.373, 0.0415], ["Si", 0.8724, 0.1293, 0.0446], ["Si", 0.6299, 0.8798, 0.0465], ["Si", 0.8747, 0.6144, 0.0423], ["Si", 0.9815, 0.261, 0.9996], ["Si", 0.2729, 0.9789, 0.0044], ["Si", 0.0161, 0.7183, 0.9998], ["Si", 0.2322, 0.5149, 0.9967], ["Si", 0.5228, 0.2323, 0.9993], ["Si", 0.7322, 0.022, 0.0019], ["Si", 0.4884, 0.769, 0.0075], ["Si", 0.7749, 0.4718, 0.9953], ["O", 0.2043, 0.7441, 0.4796], ["Si", 0.1196, 0.6996, 0.5935], ["O", 0.5324, 0.4327, 0.8534], ["O", 0.5485, 0.7276, 0.9631], ["O", 0.2349, 0.6169, 0.6063], ["O", 0.2481, 0.1679, 0.6967], ["O", 0.1806, 0.3885, 0.5413], ["O", 0.4976, 0.0247, 0.486], ["O", 0.6098, 0.4389, 0.6885], ["O", 0.6956, 0.2184, 0.4737], ["O", 0.0094, 0.6321, 0.5681], ["O", 0.3798, 0.8717, 0.9936], ["O", 0.2474, 0.0742, 0.5322], ["La", 0.6674, 0.1029, 0.8997], ["O", 0.4242, 0.107, 0.8885], ["Si", 0.2135, 0.7629, 0.8474], ["O", 0.6564, 0.137, 0.8305], ["O", 0.5452, 0.8018, 0.6148], ["La", 0.1127, 0.9648, 0.6331], ["O", 0.9029, 0.2803, 0.5569], ["O", 0.1206, 0.1188, 0.8823], ["Si", 0.0151, 0.224, 0.8751], ["O", 0.9597, 0.5874, 0.8428], ["O", 0.6234, 0.1216, 0.9845], ["La", 0.3872, 0.8922, 0.9133], ["La", 0.2152, 0.6496, 0.6867], ["La", 0.5119, 0.2385, 0.5069], ["O", 0.4857, 0.9811, 0.7744], ["O", 0.0229, 0.2521, 0.8222], ["O", 0.4702, 0.2935, 0.9564], ["O", 0.7389, 0.6909, 0.6549], ["La", 0.7457, 0.7571, 0.9218], ["La", 0.329, 0.4957, 0.7882], ["O", 0.0755, 0.4568, 0.6602], ["La", 0.5346, 0.793, 0.8284], ["O", 0.8801, 0.3665, 0.9828], ["O", 0.4758, 0.4937, 0.6159], ["Si", 0.6301, 0.5168, 0.8264], ["O", 0.0478, 0.1782, 0.9644], ["La", 0.9358, 0.8171, 0.5257], ["O", 0.1072, 0.8037, 0.8145], ["La", 0.1882, 0.9384, 0.7646], ["O", 0.138, 0.346, 0.7606], ["La", 0.4513, 0.1698, 0.8152], ["O", 0.8745, 0.8701, 0.8771], ["O", 0.1973, 0.6119, 0.7537], ["Si", 0.1662, 0.2581, 0.8013], ["La", 0.2649, 0.2301, 0.9234], ["O", 0.5424, 0.5941, 0.7906], ["La", 0.0514, 0.2683, 0.6902], ["O", 0.3964, 0.2265, 0.5761], ["La", 0.5719, 0.5748, 0.5528], ["O", 0.4015, 0.6589, 0.5314], ["O", 0.4895, 0.1573, 0.6835], ["La", 0.6608, 0.6438, 0.7233], ["O", 0.8054, 0.3665, 0.6279], ["O", 0.6015, 0.9024, 0.8912], ["O", 0.7339, 0.4415, 0.8013], ["O", 0.9824, 0.9768, 0.7698], ["La", 0.2537, 0.5196, 0.4906], ["O", 0.7893, 0.9704, 0.9575], ["O", 0.7505, 0.7242, 0.5749], ["O", 0.2405, 0.0206, 0.9559], ["Si", 0.618, 0.9544, 0.7513], ["La", 0.2601, 0.3986, 0.605], ["O", 0.8742, 0.2785, 0.732], ["La", 0.8988, 0.5618, 0.6279], ["O", 0.9911, 0.9907, 0.484], ["O", 0.1677, 0.1779, 0.6023], ["O", 0.9225, 0.0904, 0.6542], ["O", 0.0497, 0.5284, 0.4723], ["O", 0.4947, 0.4575, 0.485], ["La", 0.4473, 0.9405, 0.664], ["O", 0.1231, 0.6173, 0.9843], ["O", 0.0544, 0.7426, 0.6393], ["Si", 0.3783, 0.2394, 0.7042], ["O", 0.9563, 0.7569, 0.9544], ["La", 0.0115, 0.9667, 0.9223], ["O", 0.6796, 0.6316, 0.857], ["O", 0.1744, 0.7993, 0.8963], ["O", 0.0623, 0.349, 0.8975], ["O", 0.7051, 0.8817, 0.7858], ["Si", 0.2921, 0.1221, 0.5783], ["La", 0.4981, 0.529, 0.9214], ["Si", 0.8375, 0.0387, 0.6147], ["O", 0.7414, 0.1515, 0.6021], ["O", 0.2475, 0.8746, 0.6884], ["O", 0.6608, 0.3548, 0.5584], ["O", 0.1275, 0.1404, 0.4456], ["La", 0.8396, 0.1234, 0.7901], ["O", 0.7458, 0.927, 0.6295], ["La", 0.0681, 0.2116, 0.522], ["O", 0.3253, 0.8539, 0.8323], ["Si", 0.693, 0.7881, 0.6178], ["O", 0.6286, 0.6261, 0.4534], ["O", 0.5891, 0.856, 0.7135], ["Si", 0.777, 0.293, 0.5824], ["Si", 0.48, 0.4799, 0.6671], ["O", 0.3273, 0.9967, 0.6047], ["O", 0.884, 0.1591, 0.8823], ["O", 0.7172, 0.5336, 0.9531], ["La", 0.8982, 0.7857, 0.8088], ["O", 0.2777, 0.4704, 0.9495], ["O", 0.3698, 0.8722, 0.4472], ["La", 0.3391, 0.8613, 0.5275], ["O", 0.7963, 0.7812, 0.4768], ["O", 0.6899, 0.0773, 0.7361], ["La", 0.0806, 0.5643, 0.899], ["O", 0.9325, 0.9837, 0.5801], ["O", 0.2239, 0.1249, 0.7926], ["La", 0.7037, 0.2403, 0.6847], ["O", 0.3711, 0.3723, 0.6763], ["O", 0.856, 0.6394, 0.7497], ["O", 0.8831, 0.3637, 0.4493], ["O", 0.4345, 0.6007, 0.6933], ["O", 0.2631, 0.3239, 0.8339], ["O", 0.4404, 0.6966, 0.8879], ["O", 0.3002, 0.2965, 0.4697], ["La", 0.9385, 0.4717, 0.7818], ["O", 0.1513, 0.8285, 0.5697], ["O", 0.2325, 0.6137, 0.8467], ["O", 0.4095, 0.2876, 0.7519]]}, "structure_after_r2scan": {"lattice_angstrom": [[10.88, 0.0, 0.0], [0.0, 10.88, 0.0], [0.0, 0.0, 31.447]], "sites_fractional": [["Si", 0.0239, 0.0249, 0.4347], ["Si", 0.2323, 0.236, 0.4276], ["Si", 0.9814, 0.4638, 0.433], ["Si", 0.2595, 0.773, 0.4314], ["Si", 0.479, 0.9768, 0.4362], ["Si", 0.7633, 0.2691, 0.4312], ["Si", 0.5291, 0.5152, 0.4352], ["Si", 0.7356, 0.722, 0.4348], ["Si", 0.12, 0.3704, 0.3855], ["Si", 0.3784, 0.1209, 0.3903], ["Si", 0.1217, 0.8801, 0.3893], ["Si", 0.3739, 0.6204, 0.3934], ["Si", 0.6288, 0.3798, 0.3878], ["Si", 0.8731, 0.1218, 0.3915], ["Si", 0.6263, 0.8709, 0.3939], ["Si", 0.8765, 0.6161, 0.3917], ["Si", 0.9946, 0.2434, 0.3449], ["Si", 0.2509, 0.0003, 0.3457], ["Si", 0.9975, 0.7477, 0.3476], ["Si", 0.25, 0.5, 0.3466], ["Si", 0.5005, 0.2503, 0.3468], ["Si", 0.7482, 0.9965, 0.348], ["Si", 0.4994, 0.7494, 0.3481], ["Si", 0.7521, 0.5028, 0.3448], ["Si", 0.125, 0.125, 0.3027], ["Si", 0.375, 0.375, 0.3027], ["Si", 0.125, 0.625, 0.3027], ["Si", 0.375, 0.875, 0.3027], ["Si", 0.625, 0.125, 0.3027], ["Si", 0.875, 0.375, 0.3027], ["Si", 0.625, 0.625, 0.3027], ["Si", 0.875, 0.875, 0.3027], ["Si", 0.0, 0.0, 0.2595], ["Si", 0.25, 0.25, 0.2595], ["Si", 0.0, 0.5, 0.2595], ["Si", 0.25, 0.75, 0.2595], ["Si", 0.5, 0.0, 0.2595], ["Si", 0.75, 0.25, 0.2595], ["Si", 0.5, 0.5, 0.2595], ["Si", 0.75, 0.75, 0.2595], ["Si", 0.125, 0.375, 0.2162], ["Si", 0.375, 0.125, 0.2162], ["Si", 0.125, 0.875, 0.2162], ["Si", 0.375, 0.625, 0.2162], ["Si", 0.625, 0.375, 0.2162], ["Si", 0.875, 0.125, 0.2162], ["Si", 0.625, 0.875, 0.2162], ["Si", 0.875, 0.625, 0.2162], ["Si", 0.0, 0.25, 0.173], ["Si", 0.25, 0.0, 0.173], ["Si", 0.0, 0.75, 0.173], ["Si", 0.25, 0.5, 0.173], ["Si", 0.5, 0.25, 0.173], ["Si", 0.75, 0.0, 0.173], ["Si", 0.5, 0.75, 0.173], ["Si", 0.75, 0.5, 0.173], ["Si", 0.125, 0.125, 0.1297], ["Si", 0.375, 0.375, 0.1297], ["Si", 0.125, 0.625, 0.1297], ["Si", 0.375, 0.875, 0.1297], ["Si", 0.625, 0.125, 0.1297], ["Si", 0.875, 0.375, 0.1297], ["Si", 0.625, 0.625, 0.1297], ["Si", 0.875, 0.875, 0.1297], ["Si", 0.9966, 0.0019, 0.0861], ["Si", 0.2501, 0.2506, 0.0853], ["Si", 0.0007, 0.4989, 0.0864], ["Si", 0.2489, 0.7495, 0.0865], ["Si", 0.5004, 0.0002, 0.0864], ["Si", 0.7469, 0.2523, 0.0877], ["Si", 0.5022, 0.4974, 0.0853], ["Si", 0.7499, 0.7494, 0.0852], ["Si", 0.1227, 0.3728, 0.0418], ["Si", 0.3799, 0.1291, 0.0418], ["Si", 0.1195, 0.8739, 0.043], ["Si", 0.3748, 0.6227, 0.0434], ["Si", 0.6292, 0.3737, 0.041], ["Si", 0.8685, 0.1293, 0.0448], ["Si", 0.6234, 0.8746, 0.0422], ["Si", 0.8717, 0.6181, 0.0423], ["Si", 0.9754, 0.2641, 0.0003], ["Si", 0.2686, 0.9804, 0.0038], ["Si", 0.0161, 0.7236, 0.0015], ["Si", 0.2338, 0.5162, 0.0002], ["Si", 0.5253, 0.2334, 0.9965], ["Si", 0.7297, 0.0219, 0.0012], ["Si", 0.4784, 0.7651, 0.001], ["Si", 0.7723, 0.4754, 0.9956], ["O", 0.207, 0.74, 0.4787], ["Si", 0.1263, 0.6993, 0.5985], ["O", 0.531, 0.4125, 0.8438], ["O", 0.509, 0.7178, 0.9533], ["O", 0.2425, 0.6131, 0.6089], ["O", 0.2759, 0.2416, 0.6896], ["O", 0.2044, 0.3923, 0.5483], ["O", 0.5028, 0.0172, 0.4851], ["O", 0.6543, 0.4794, 0.6836], ["O", 0.6768, 0.2161, 0.4678], ["O", 0.0058, 0.6358, 0.5773], ["O", 0.3732, 0.8749, 0.9902], ["O", 0.2767, 0.0903, 0.5272], ["La", 0.6821, 0.0717, 0.8964], ["O", 0.3992, 0.1065, 0.8883], ["Si", 0.1806, 0.7787, 0.8417], ["O", 0.646, 0.1548, 0.8332], ["O", 0.5581, 0.8558, 0.6161], ["La", 0.1123, 0.973, 0.6319], ["O", 0.8993, 0.2847, 0.5472], ["O", 0.1041, 0.1343, 0.8829], ["Si", 0.0048, 0.2471, 0.879], ["O", 0.9208, 0.627, 0.871], ["O", 0.6255, 0.1228, 0.9809], ["La", 0.3684, 0.9018, 0.9094], ["La", 0.2849, 0.7062, 0.6866], ["La", 0.5012, 0.2331, 0.5066], ["O", 0.4642, 0.0206, 0.7737], ["O", 0.0168, 0.2874, 0.8269], ["O", 0.4708, 0.2983, 0.9542], ["O", 0.7497, 0.7193, 0.6543], ["La", 0.7707, 0.7354, 0.9104], ["La", 0.3403, 0.5207, 0.7996], ["O", 0.069, 0.4324, 0.6615], ["La", 0.5141, 0.7809, 0.8257], ["O", 0.8774, 0.3706, 0.9831], ["O", 0.5122, 0.5089, 0.6099], ["Si", 0.6347, 0.5079, 0.8252], ["O", 0.0401, 0.1808, 0.9647], ["La", 0.9332, 0.8221, 0.5292], ["O", 0.085, 0.8322, 0.8071], ["La", 0.2118, 0.9706, 0.7645], ["O", 0.139, 0.4039, 0.7721], ["La", 0.4435, 0.1999, 0.8197], ["O", 0.8527, 0.917, 0.8734], ["O", 0.3016, 0.6822, 0.7553], ["Si", 0.1597, 0.2958, 0.8076], ["La", 0.2561, 0.2361, 0.9261], ["O", 0.5692, 0.5886, 0.7865], ["La", 0.0644, 0.2751, 0.7077], ["O", 0.4114, 0.2166, 0.5836], ["La", 0.5975, 0.5779, 0.5451], ["O", 0.4221, 0.6699, 0.529], ["O", 0.5154, 0.2133, 0.6874], ["La", 0.6684, 0.6998, 0.7234], ["O", 0.7976, 0.3918, 0.6152], ["O", 0.5799, 0.8817, 0.8854], ["O", 0.7604, 0.4402, 0.8105], ["O", 0.0052, 0.0341, 0.7606], ["La", 0.2631, 0.5244, 0.4966], ["O", 0.7939, 0.967, 0.9584], ["O", 0.7436, 0.7462, 0.5725], ["O", 0.2286, 0.021, 0.9555], ["Si", 0.5985, 0.9887, 0.7525], ["La", 0.2614, 0.391, 0.6159], ["O", 0.8661, 0.3206, 0.7297], ["La", 0.9046, 0.5614, 0.6381], ["O", 0.9915, 0.9772, 0.4819], ["O", 0.1715, 0.1755, 0.5971], ["O", 0.9295, 0.1202, 0.6513], ["O", 0.0586, 0.5009, 0.4745], ["O", 0.4877, 0.4542, 0.4808], ["La", 0.4632, 0.009, 0.6569], ["O", 0.1273, 0.623, 0.9883], ["O", 0.0812, 0.7517, 0.6458], ["Si", 0.405, 0.2999, 0.7063], ["O", 0.9677, 0.7585, 0.9537], ["La", 0.0044, 0.9796, 0.9245], ["O", 0.6542, 0.6142, 0.8621], ["O", 0.1555, 0.8127, 0.8919], ["O", 0.0579, 0.3667, 0.9034], ["O", 0.6661, 0.8822, 0.7823], ["Si", 0.2998, 0.1224, 0.5765], ["La", 0.4968, 0.5216, 0.917], ["Si", 0.8522, 0.063, 0.6112], ["O", 0.746, 0.1653, 0.598], ["O", 0.2642, 0.928, 0.6887], ["O", 0.6557, 0.3501, 0.5479], ["O", 0.1219, 0.1406, 0.4453], ["La", 0.8084, 0.2269, 0.7946], ["O", 0.7787, 0.9408, 0.6271], ["La", 0.083, 0.2294, 0.5229], ["O", 0.3058, 0.8585, 0.8309], ["Si", 0.7001, 0.8138, 0.6168], ["O", 0.6295, 0.6207, 0.4515], ["O", 0.5734, 0.9071, 0.7095], ["Si", 0.7754, 0.3032, 0.5735], ["Si", 0.5261, 0.5202, 0.6605], ["O", 0.3202, 0.9893, 0.6005], ["O", 0.8681, 0.1939, 0.8835], ["O", 0.7139, 0.54, 0.9539], ["La", 0.8876, 0.8982, 0.7962], ["O", 0.2773, 0.474, 0.9524], ["O", 0.3705, 0.8708, 0.4451], ["La", 0.3442, 0.8636, 0.5272], ["O", 0.8016, 0.7649, 0.478], ["O", 0.6909, 0.1042, 0.7441], ["La", 0.0928, 0.5829, 0.9085], ["O", 0.9486, 0.0101, 0.5763], ["O", 0.2123, 0.1706, 0.7872], ["La", 0.7259, 0.2676, 0.6796], ["O", 0.4093, 0.4342, 0.6799], ["O", 0.8587, 0.6964, 0.762], ["O", 0.8759, 0.3614, 0.4476], ["O", 0.4911, 0.6544, 0.6795], ["O", 0.2607, 0.3391, 0.8431], ["O", 0.3969, 0.6362, 0.8671], ["O", 0.2851, 0.3027, 0.47], ["La", 0.9524, 0.5575, 0.8027], ["O", 0.1531, 0.8227, 0.57], ["O", 0.1627, 0.6283, 0.8369], ["O", 0.4169, 0.333, 0.7563]]}, "definitions": "The barrier for holes is the channel's valence edge less the insulator's, and that for electrons is the insulator's conduction edge less the channel's. By our own rule, the glass's valence edge passes over one filled level for every 20 anions, which in oxides usually puts it 0.2 to 0.7 eV under the highest, and with nitrogen can put it further. Its conduction edge passes over up to as many empty levels that are spread over fewer than ten atoms.", "run_times": ["r²SCAN and HSE06 on the channel's crystal in our DFT code (8 atoms): 26 s on 16 vCPUs (Intel Xeon).", "melt, quench and vibrations of the glass with PET-MAD, 6 runs (98 atoms): 1,743 to 2,119 s each on 4 vCPUs (AMD EPYC).", "r²SCAN relaxation of the glass in our DFT code, 6 runs (98 atoms): 202 to 848 s each on 16 vCPUs (AMD EPYC, Intel Xeon).", "levels of the glass in our DFT code, once with HSE06 and twice with dielectric-dependent PBE0, 6 runs (98 atoms): 207 to 514 s each on 16 vCPUs (AMD EPYC).", "melt and quench of the insulator on the channel with PET-MAD, 10 runs (210 atoms): 507 to 1,157 s each on 16 vCPUs (AMD EPYC, Intel Xeon).", "r²SCAN relaxation of the stack in our DFT code, 10 runs (210 atoms): 143 to 371 s each on 16 vCPUs (AMD EPYC, Intel Xeon)."]}